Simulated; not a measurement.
{"formula": "Sr2Al2Br", "space_group": "R-3m", "property": "Bader charges", "method": {"name": "r²SCAN+rVV10, with Bader's analysis of the density", "program": "our DFT code", "known_error": "In our tests on over 100 crystals, our DFT code's and VASP's mean charges of an element differed by 0.01 e in the median, and by about 0.3 e at most, in perchlorates, where our DFT code's match a calculation with all the electrons."}, "notes": ["A Bader charge is not an oxidation state: in a salt it's usually smaller, and in an alloy it also counts how the atoms share the space.", "Our own script averages the atoms' charges, and gives any maximum of the density on a bond between two like atoms of a non-metal or metalloid to those atoms.", "Electrons between the atoms, as in an electride, count as an atom's unless the density has a maximum there."], "structure": {"cell": {"a": 4.488, "c": 25.677}, "sites": [["Sr", "6c", 0, 0, 0.4145], ["Al", "6c", 0, 0, 0.1706], ["Br", "3a", 0, 0, 0]], "relaxed_in": "r²SCAN+rVV10", "starting_structure": "a calculated one from the Alexandria database"}, "values": {"mean_charges_e": {"Sr": 1.37, "Al": -0.9, "Br": -0.94}, "mean_basin_volumes_Å3": {"Sr": 21.8, "Al": 31.6, "Br": 42.5}}, "ground_state": {"method": "r²SCAN+rVV10", "program": "our DFT code", "energy_above_hull_meV_per_atom": 0, "magnetic_order": "none"}, "run_times": {"this_property": ["Our DFT code, r²SCAN+rVV10 single point with Bader charges (5 atoms, 722 k-points): 15 s on 4 vCPUs (Intel Xeon)."]}}